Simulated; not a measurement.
{"formula": "Y2ScIn", "space_group": "P2_1/m", "property": "altermagnetism and spin splitting", "method": {"name": "r²SCAN", "program": "dft", "known_error": "Its classing of a given order agreed with a second analysis for all 137 antiferromagnets in our tests, so it is as sure as the calculated order and structure."}, "caution": "The crystal's structure or ground state is in some doubt; see the notes after the results.", "values": {"is_altermagnet": false, "largest_spin_moment_within_a_sphere_μB": 0.24}, "structure": {"cell": {"a": 6.607, "b": 5.246, "c": 6.577, "beta": 101}, "sites": [["Y", "2e", 0.0683, 0.25, 0.3342], ["Y", "2e", 0.2952, 0.25, 0.8682], ["Sc", "2e", 0.5852, 0.25, 0.4186], ["In", "2e", 0.7716, 0.25, 0.8687]], "relaxed_in": "r²SCAN", "starting_structure": "a calculated one from the Alexandria database"}, "ground_state": {"method": "r²SCAN", "program": "dft", "energy_above_hull_meV_per_atom": 43, "magnetic_order": "antiferromagnetic"}, "notes_on_the_results": {"notes": ["In the calculated order, spins are opposed in all of the Sc–Sc pairs at 3.12 Å and in half of the Sc–Y1 pairs at 3.35 Å. An element's sites are numbered as they come in the structure. The real crystal's pattern can be another.", "It isn't an altermagnet, since a translation takes one spin's atoms to the other's, which makes the two spins' bands the same at every k-point. None of the orders that were searched is one.", "The remaining notes are on the crystal's structure and ground state.", "DFT often gives a metal weak moments that the real one lacks, so this one's may not be real."]}}